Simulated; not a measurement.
{"formula": "V2Zn2Ga", "space_group": "Cmcm", "property": "magnetocrystalline anisotropy and orbital moments", "method": {"name": "r²SCAN with spin–orbit coupling, in the projected form, by second variation, summed by tetrahedra", "program": "dft", "known_error": "On 20 ferromagnetic metals in our tests, given their measured structures and orders, it had the measured easy direction for 16 and the anisotropy constant within a factor of two for 10, but another order can reverse its sign. r²SCAN has no unique form for spins that can tilt. On 60 random magnets with small cells, in the DFT code but with smearing, older PAW data and coarser k-meshes, the spin–orbit part in its multicollinear form, which we trust less, differed from the projected form's by a median of 21%, and had the other sign for 6. In the projected form, second variation came within 10% of self-consistent runs for 56 of the 58 of those that had both."}, "notes": ["In the calculated order, spins are opposed in all of the V1–V2 pairs at 2.53 Å and in all of the V2–V2 pairs at 2.69 Å. An element's sites are numbered as they come in the structure. The real crystal's pattern can be another.", "The anisotropy is for 0 K, and includes the dipolar energy. We haven't tested the orbital moments against measurements."], "caution": "The crystal's structure or ground state is in some doubt; see the notes after the results.", "values": {"anisotropy_constant_MJ_per_m3": 0.077, "anisotropy_energy_meV_per_magnetic_atom": 0.017, "easy_axis": "a", "hard_axis": "b", "direction_is_clear_of_the_k_point_error": false, "orbital_moments_μB": {"spins along a": {"V1": -0.016, "V2": -0.014}, "spins along c": {"V1": -0.023, "V2": -0.015}}}, "structure": {"cell": {"a": 4.196, "b": 20.728, "c": 3.254}, "sites": [["V", "4c", 0, 0.1466, 0.25], ["V", "4c", 0, 0.7597, 0.25], ["Zn", "4c", 0, 0.5548, 0.25], ["Zn", "4c", 0, 0.9533, 0.25], ["Ga", "4c", 0, 0.3399, 0.25]], "relaxed_in": "r²SCAN", "starting_structure": "a calculated one from the Alexandria database"}, "ground_state": {"method": "r²SCAN", "program": "dft", "energy_above_hull_meV_per_atom": 53, "magnetic_order": "antiferromagnetic"}, "notes_on_the_results": {"notes": ["Spin–orbit coupling is added to the collinear state by second variation. In r²SCAN the spin moments within atomic spheres are V1 ±1.25, V2 ±1.16 μB.", "The easiest direction comes out as a. Spins along c cost 0.0171 meV per magnetic atom more, and along b, the hardest, 0.0189. The barrier between the first two is K = 0.077 MJ/m³, to within about 0.045 from the k-points and how they are summed. K is too near its error, so which direction is easier isn't settled.", "In meV per magnetic atom, the energy along c less that along a is made of +0.0152 from spin–orbit coupling in second variation with smearing, +0.0004 from removing the smearing and +0.0015 from the dipolar fields between the atoms (without a sample's shape). Half the change in each element's spin–orbit energy is V +0.0101, Zn +0.0010, Ga +0.0043. That splits what two elements cause together equally between them, and would add up to the first part if second order were exact.", "Orbital moments are means over a site's atoms, projected on orthogonalised (Löwdin) atomic orbitals, in second variation, and positive where parallel to the atom's spin.", "The dipolar part is summed over the spin density of the run without spin–orbit coupling. It leaves out each atom's field on itself, taking an atom to be all the points that lie nearest to it. With touching spheres as the atoms, it would be +0.0020 meV per magnetic atom, in place of +0.0015.", "In its projected form, r²SCAN sees the spin density only along the direction that is being tested, so a tilt of the spins away from that direction has no exchange field.", "The finest k-mesh has 8,748 points. The directions' energies are summed on it by tetrahedra, which have no smearing but converge more slowly with the k-mesh. The density, the spin and orbital moments and the elements' shares have a Gaussian smearing of 0.1 eV. The PAW data and the cutoff, of 429 eV, are the defaults of the DFT code.", "The remaining notes are on the crystal's structure and ground state.", "Only some starts reach its moments, and DFT often gives such a metal moments that the real one lacks, so this one's may not be real."]}, "run_times": {"this_property": ["r²SCAN single point (10 atoms, 324 k-points, spin-polarised): 3.5 min on 4 vCPUs (Intel Xeon).", "NumPy and SciPy, dipolar sum over the spin density: 5 s on 4 vCPUs (Intel Xeon).", "r²SCAN single point with force-theorem magnetic anisotropy, continued from the converged state, 2 runs (10 atoms, 324 k-points, spin-polarised): 5.5 min (2,592-point k-mesh for the non-self-consistent bands) and 14 min (8,748-point k-mesh for the non-self-consistent bands) on 4 vCPUs (Intel Xeon).", "Together these used 93 vCPU-minutes."]}}